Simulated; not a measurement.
{"series": "Ions by the loss of NMe2 from ZrCl₄₋ₙ(NMe2)ₙ, in the gas", "what_changes": "the number of Cl ligands that NMe2 replaces, n", "about": "These values are gathered from the members' own records, and the series may have further members that aren't given here. A pair of members is compared in the methods that have both. The methods disagree on it if two put it in opposite orders, each by more than any stated margin, and it's otherwise too close to tell if one is within that margin. Signs are counted likewise. A percentage is null where the mean size is within the margin. Agreement between methods doesn't show that they're right.", "quantities": [{"quantity": "the threshold at 0 K of dissociative attachment, with the electron on what is lost, in eV", "methods_and_checks": ["A threshold is the least energy that an electron has to bring for the parts at rest, with no barrier or resonance calculated, and a negative one means that the step gives out energy. Single points in PySCF, in a triple-zeta basis with diffuse functions (quadruple zeta for CCSD(T)), on ωB97X-D3(BJ) structures, with a shared spin–orbit shift and, unless the value is vertical, zero-point energy. A member may never have been made. Each ion has the lowest form that any start reached. Other isomers weren't searched for, and may lie lower. Thresholds of attachment aren't checked against measurements."], "members": [{"member": "e⁻ + ZrCl3(NMe2) → ZrCl3 + NMe2⁻", "ωB97M-V": 3.35, "PBE0-D3(BJ)": 3.37, "r²SCAN-D4": 3.29, "B2GP-PLYP-D3(BJ)": 3.54, "CCSD(T)": 3.48}, {"member": "e⁻ + ZrCl2(NMe2)2 → ZrCl2(NMe2) + NMe2⁻", "ωB97M-V": 3.31, "PBE0-D3(BJ)": 3.28, "r²SCAN-D4": 3.2, "B2GP-PLYP-D3(BJ)": 3.46}, {"member": "e⁻ + Zr(NMe2)4 → Zr(NMe2)3 + NMe2⁻", "ωB97M-V": 3.32, "PBE0-D3(BJ)": 3.24, "r²SCAN-D4": 3.11, "B2GP-PLYP-D3(BJ)": 3.41}], "agreement": {"margin": 0.05, "all methods": {"on_each_member's_sign": {"agree": 3, "disagree": 0}, "on_each_pair's_order": {"agree": 0, "disagree": 0, "too_close_to_tell": 3}}, "PBE0-D3(BJ) against ωB97M-V": {"on_each_member's_sign": {"agree": 3, "disagree": 0}, "on_each_pair's_order": {"agree": 0, "disagree": 0, "too_close_to_tell": 3}, "mean_difference": -0.03, "mean_absolute_difference_as_percent_of_the_mean_size": 1.3, "mean_absolute_difference_in_changes_between_members_as_percent_of_their_mean_size": null}, "r²SCAN-D4 against ωB97M-V": {"on_each_member's_sign": {"agree": 3, "disagree": 0}, "on_each_pair's_order": {"agree": 0, "disagree": 0, "too_close_to_tell": 3}, "mean_difference": -0.127, "mean_absolute_difference_as_percent_of_the_mean_size": 3.8, "mean_absolute_difference_in_changes_between_members_as_percent_of_their_mean_size": null}, "B2GP-PLYP-D3(BJ) against ωB97M-V": {"on_each_member's_sign": {"agree": 3, "disagree": 0}, "on_each_pair's_order": {"agree": 0, "disagree": 0, "too_close_to_tell": 3}, "mean_difference": 0.143, "mean_absolute_difference_as_percent_of_the_mean_size": 4.3, "mean_absolute_difference_in_changes_between_members_as_percent_of_their_mean_size": null}}}, {"quantity": "the threshold at 0 K of dissociative ionisation, in eV", "methods_and_checks": ["A threshold is the least energy that an electron has to bring for the parts at rest, with no barrier or resonance calculated, and a negative one means that the step gives out energy. Single points in PySCF, in a triple-zeta basis with diffuse functions (quadruple zeta for CCSD(T)), on ωB97X-D3(BJ) structures, with a shared spin–orbit shift and, unless the value is vertical, zero-point energy. A member may never have been made. Each ion has the lowest form that any start reached. Other isomers weren't searched for, and may lie lower. The check that follows covers only the members that are marked as within it. On 16 measured thresholds of dissociative ionisation (of halomethanes, three hydrides and three carbonyls), ωB97M-V is off by a mean of 0.25 eV (2.1%), which passes the limit of 3% that was set beforehand, as do its trends."], "members": [{"member": "e⁻ + ZrCl3(NMe2) → ZrCl3⁺ + NMe2 + 2 e⁻", "ωB97M-V": 11.71, "PBE0-D3(BJ)": 11.58, "r²SCAN-D4": 11.46, "B2GP-PLYP-D3(BJ)": 11.83, "CCSD(T)": 11.87}, {"member": "e⁻ + ZrCl2(NMe2)2 → ZrCl2(NMe2)⁺ + NMe2 + 2 e⁻", "ωB97M-V": 10.6, "PBE0-D3(BJ)": 10.46, "r²SCAN-D4": 10.37, "B2GP-PLYP-D3(BJ)": 10.67}, {"member": "e⁻ + Zr(NMe2)4 → Zr(NMe2)3⁺ + NMe2 + 2 e⁻", "ωB97M-V": 8.96, "PBE0-D3(BJ)": 8.78, "r²SCAN-D4": 8.66, "B2GP-PLYP-D3(BJ)": 8.94}], "agreement": {"margin": 0.05, "all methods": {"on_each_member's_sign": {"agree": 3, "disagree": 0}, "on_each_pair's_order": {"agree": 3, "disagree": 0}}, "PBE0-D3(BJ) against ωB97M-V": {"on_each_member's_sign": {"agree": 3, "disagree": 0}, "on_each_pair's_order": {"agree": 3, "disagree": 0}, "mean_difference": -0.15, "mean_absolute_difference_as_percent_of_the_mean_size": 1.4, "mean_absolute_difference_in_changes_between_members_as_percent_of_their_mean_size": 1.8}, "r²SCAN-D4 against ωB97M-V": {"on_each_member's_sign": {"agree": 3, "disagree": 0}, "on_each_pair's_order": {"agree": 3, "disagree": 0}, "mean_difference": -0.26, "mean_absolute_difference_as_percent_of_the_mean_size": 2.5, "mean_absolute_difference_in_changes_between_members_as_percent_of_their_mean_size": 2.5}, "B2GP-PLYP-D3(BJ) against ωB97M-V": {"on_each_member's_sign": {"agree": 3, "disagree": 0}, "on_each_pair's_order": {"agree": 3, "disagree": 0}, "mean_difference": 0.0567, "mean_absolute_difference_as_percent_of_the_mean_size": 0.7, "mean_absolute_difference_in_changes_between_members_as_percent_of_their_mean_size": 5.1}}}, {"quantity": "the threshold at 0 K of dissociative attachment, with the electron on what remains, in eV", "methods_and_checks": ["A threshold is the least energy that an electron has to bring for the parts at rest, with no barrier or resonance calculated, and a negative one means that the step gives out energy. Single points in PySCF, in a triple-zeta basis with diffuse functions (quadruple zeta for CCSD(T)), on ωB97X-D3(BJ) structures, with a shared spin–orbit shift and, unless the value is vertical, zero-point energy. A member may never have been made. Each ion has the lowest form that any start reached. Other isomers weren't searched for, and may lie lower. Thresholds of attachment aren't checked against measurements."], "members": [{"member": "e⁻ + ZrCl3(NMe2) → ZrCl3⁻ + NMe2", "note": "The methods disagree on the spin of ZrCl3⁻: the triplet is lower in PBE0-D3(BJ), by up to 0.02 eV. The relaxed ZrCl3⁻ is taken as the singlet in every method. In the reference determinant of B2GP-PLYP-D3(BJ), ZrCl3⁻ is a mixture of spins (⟨S²⟩ is 0.62, against 0.00 for a pure singlet), which makes B2GP-PLYP-D3(BJ) less sure.", "ωB97M-V": 2.4, "PBE0-D3(BJ)": 2.48, "r²SCAN-D4": 2.41, "B2GP-PLYP-D3(BJ)": 2.7, "CCSD(T)": 2.53}, {"member": "e⁻ + ZrCl2(NMe2)2 → ZrCl2(NMe2)⁻ + NMe2", "ωB97M-V": 2.95, "PBE0-D3(BJ)": 3.02, "r²SCAN-D4": 2.98, "B2GP-PLYP-D3(BJ)": 3.13}, {"member": "e⁻ + Zr(NMe2)4 → Zr(NMe2)3⁻ + NMe2", "ωB97M-V": 3.71, "PBE0-D3(BJ)": 3.56, "r²SCAN-D4": 3.45, "B2GP-PLYP-D3(BJ)": 3.67}], "agreement": {"margin": 0.05, "all methods": {"on_each_member's_sign": {"agree": 3, "disagree": 0}, "on_each_pair's_order": {"agree": 3, "disagree": 0}}, "PBE0-D3(BJ) against ωB97M-V": {"on_each_member's_sign": {"agree": 3, "disagree": 0}, "on_each_pair's_order": {"agree": 3, "disagree": 0}, "mean_difference": 0.0, "mean_absolute_difference_as_percent_of_the_mean_size": 3.3, "mean_absolute_difference_in_changes_between_members_as_percent_of_their_mean_size": 17.6}, "r²SCAN-D4 against ωB97M-V": {"on_each_member's_sign": {"agree": 3, "disagree": 0}, "on_each_pair's_order": {"agree": 3, "disagree": 0}, "mean_difference": -0.0733, "mean_absolute_difference_as_percent_of_the_mean_size": 3.3, "mean_absolute_difference_in_changes_between_members_as_percent_of_their_mean_size": 22.1}, "B2GP-PLYP-D3(BJ) against ωB97M-V": {"on_each_member's_sign": {"agree": 3, "disagree": 0}, "on_each_pair's_order": {"agree": 3, "disagree": 0}, "mean_difference": 0.147, "mean_absolute_difference_as_percent_of_the_mean_size": 5.7, "mean_absolute_difference_in_changes_between_members_as_percent_of_their_mean_size": 26.0}}}]}